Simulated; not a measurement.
{"formula": "Li2SmSbSe4", "space_group": "P2/m", "property": "band gap", "method": {"name": "HSE06, without phonons or spin–orbit coupling, but for the values that name the coupling", "program": "our DFT code", "known_error": "In our tests on six semiconductors with 4f electrons in the core, HSE06's gap was narrower than the measured one, mostly an edge of absorption, by 0.35 eV on average and by up to 0.6."}, "notes": ["Real 4f levels can lie within the gap, and absorb light below it.", "Coordinates of k are in the reciprocal axes of the conventional cell.", "The remaining notes are on the crystal's structure and ground state.", "Sm is calculated as trivalent, with its 4f electrons held in the core, so their moment and levels are left out. Its PAW file is pslibrary's, regenerated with an added f projector that was set by agreement with VASP.", "Sm's empty 4f level may really lie below the conduction band, and narrow the gap.", "The ground state's values with spin–orbit coupling are our DFT code's without it, plus the changes that VASP finds in r²SCAN, since our DFT code can't add it with our PAW files that hold 4f electrons in the core."], "structure": {"cell": {"a": 6.932, "b": 4.094, "c": 7.126, "beta": 109.99}, "sites": [["Li", "1a", 0, 0, 0], ["Li", "1f", 0, 0.5, 0.5], ["Sm", "1e", 0.5, 0.5, 0], ["Sb", "1g", 0.5, 0, 0.5], ["Se", "2m", 0.2446, 0, 0.7435], ["Se", "2n", 0.2436, 0.5, 0.2511]], "relaxed_in": "r²SCAN", "starting_structure": "a calculated one from the Alexandria database"}, "values": {"band_gap_eV": 1.52, "gap_type": "indirect", "valence_top_at": "zone-boundary point k = (0, 0.5, 0)", "conduction_bottom_at": "zone-boundary point k = (0.5, 0, 0)", "least_direct_gap_eV": 2.08, "least_direct_gap_at": "zone-boundary point k = (0, 0, 0.5)", "band_gap_with_spin_orbit_eV": 1.47, "least_direct_gap_with_spin_orbit_eV": 2.01}, "ground_state": {"method": "r²SCAN", "program": "our DFT code", "energy_above_hull_meV_per_atom": 13, "band_gap_eV": 1.31, "band_gap_with_spin_orbit_eV": 1.26, "magnetic_order_without_4f_moments": "none"}, "notes_on_the_results": {"notes": ["The gap with spin–orbit coupling is HSE06's, less the 0.05 eV that the coupling takes from the gap in VASP's r²SCAN on this structure. That is only an estimate. The least direct gap with it is estimated in the same way. The coupling can't be added in our DFT code, since our PAW files with 4f electrons in the core are only scalar-relativistic."]}, "run_times": {"this_property": ["Our DFT code, HSE06 single point with band energies (8 atoms, 80 k-points, bands at 4 k-points): 2.1 min on 16 vCPUs (Intel Xeon)."]}}